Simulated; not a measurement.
{"series": "A molecule breaks one of a surface atom's bonds (the etchant: Cl₂; the proton's relay: none; the surface: α-cristobalite SiO₂(101) with 4.9 single silanols per nm²; the site: 1; the atom's end groups at first: Cl; the kind of bond: one to the solid; the earlier steps' gas: HCl)", "what_changes": "the number of earlier steps on that atom", "about": "These values are gathered from the members' own records, and the series may have further members that aren't given here. A pair of members is compared in the methods that have both. The methods disagree on it if two put it in opposite orders, each by more than any stated margin, and it's otherwise too close to tell if one is within that margin. Signs are counted likewise. A percentage is null where the mean size is within the margin. Agreement between methods doesn't show that they're right.", "quantities": [{"quantity": "the barrier from the lowest earlier minimum on the surface to the saddle, in eV", "methods_and_checks": ["Plane-wave PAW DFT on slabs in VASP 6.6.1, with no zero-point terms. A learned potential proposed the structures, r²SCAN+rVV10 converged them, and any other method is a single point on those. Where 17 saddles from the same search were set against experiments, mostly for small molecules on silicon and metals, r²SCAN+rVV10's energy from the gas was off by 0.38 eV on average (70% of their mean size), and too low in 16. Against seven measured activation energies of eliminations from silanes, halodisilanes and germanes in the gas, r²SCAN+rVV10 with zero-point terms was off by 0.18 eV on average (8%), and missed our mark on the changes between like reactions (0.28 eV off, or about 100% of their mean size). On those molecules ωB97M-V (7%) and CCSD(T) (5%) met our marks. The highest step of one atom's removal didn't predict the measured activation energies of eight whole etches of Si and SiO₂, and missed our mark. Three of those, all by halogens or their atoms, had a stage for which no path to a stable product was found, and the other five were off by 0.8 eV on average (about 80%). These checks, and any counts of repeated searches, are from calculations in our DFT code, another code. The quickest 26 of 28 steps that were searched afresh in both codes had the same sort of outcome, though in one a search found only a part of the path. Their r²SCAN+rVV10 barriers and other energies differed by a mean 0.018 eV (under 2%), and by at most 0.05 eV but for two reaction energies (0.13 and 0.28 eV), whose searches probably found different products. The other 2 weren't compared. RPBE has no dispersion term, so can put a state that dispersion binds, as it does a large adsorbed molecule, far too high. The methods' agreement is therefore also counted without it. A value “on a cluster” is a hybrid's on the slab, corrected to the named method on a cluster that is cut from it, and so isn't independent of that hybrid's."], "members": [{"member": "0, (*O)₃SiCl, bond to *O (a back bond)", "note": "Its own record lists a doubt.", "r²SCAN+rVV10": 2.93, "CCSD(T) on a cluster": 3.53, "HSE06-D3(BJ)": 3.15, "rev-vdW-DF2": 2.73, "RPBE": 3.07, "ωB97M-V on a cluster": 3.44}, {"member": "1, (*O)₂SiCl₂, bond to *O (a back bond)", "note": "Its own record lists a doubt.", "r²SCAN+rVV10": 2.87, "CCSD(T) on a cluster": 3.44, "HSE06-D3(BJ)": 3.08, "rev-vdW-DF2": 2.62, "RPBE": 2.7, "ωB97M-V on a cluster": 3.42}, {"member": "2, (*O)SiCl₃, bond to *O (a back bond)", "note": "Its own record lists a doubt.", "r²SCAN+rVV10": 2.78, "CCSD(T) on a cluster": 3.4, "HSE06-D3(BJ)": 3.03, "rev-vdW-DF2": 2.48, "RPBE": 2.65, "ωB97M-V on a cluster": 3.39}], "agreement": {"margin": 0.03, "all methods but CCSD(T) on a cluster and RPBE and ωB97M-V on a cluster": {"on_each_member's_sign": {"agree": 3, "disagree": 0}, "on_each_pair's_order": {"agree": 3, "disagree": 0}}, "all methods": {"on_each_member's_sign": {"agree": 3, "disagree": 0}, "on_each_pair's_order": {"agree": 1, "disagree": 0, "too_close_to_tell": 2}}, "HSE06-D3(BJ) against r²SCAN+rVV10": {"on_each_member's_sign": {"agree": 3, "disagree": 0}, "on_each_pair's_order": {"agree": 3, "disagree": 0}, "mean_difference": 0.227, "mean_absolute_difference_as_percent_of_the_mean_size": 7.9, "mean_absolute_difference_in_changes_between_members_as_percent_of_their_mean_size": 26.7}, "rev-vdW-DF2 against r²SCAN+rVV10": {"on_each_member's_sign": {"agree": 3, "disagree": 0}, "on_each_pair's_order": {"agree": 3, "disagree": 0}, "mean_difference": -0.25, "mean_absolute_difference_as_percent_of_the_mean_size": 8.7, "mean_absolute_difference_in_changes_between_members_as_percent_of_their_mean_size": 66.7}, "CCSD(T) on a cluster against r²SCAN+rVV10": {"on_each_member's_sign": {"agree": 3, "disagree": 0}, "on_each_pair's_order": {"agree": 3, "disagree": 0}, "mean_difference": 0.597, "mean_absolute_difference_as_percent_of_the_mean_size": 20.9, "mean_absolute_difference_in_changes_between_members_as_percent_of_their_mean_size": 33.3}, "RPBE against r²SCAN+rVV10": {"on_each_member's_sign": {"agree": 3, "disagree": 0}, "on_each_pair's_order": {"agree": 3, "disagree": 0}, "mean_difference": -0.0533, "mean_absolute_difference_as_percent_of_the_mean_size": 5.1, "mean_absolute_difference_in_changes_between_members_as_percent_of_their_mean_size": 206.7}, "ωB97M-V on a cluster against r²SCAN+rVV10": {"on_each_member's_sign": {"agree": 3, "disagree": 0}, "on_each_pair's_order": {"agree": 1, "disagree": 0, "too_close_to_tell": 2}, "mean_difference": 0.557, "mean_absolute_difference_as_percent_of_the_mean_size": 19.5, "mean_absolute_difference_in_changes_between_members_as_percent_of_their_mean_size": 66.7}}}, {"quantity": "the largest rise on the whole way from the reactants to the products, any desorption included, in eV", "methods_and_checks": ["Plane-wave PAW DFT on slabs in VASP 6.6.1, with no zero-point terms. A learned potential proposed the structures, r²SCAN+rVV10 converged them, and any other method is a single point on those. Where 17 saddles from the same search were set against experiments, mostly for small molecules on silicon and metals, r²SCAN+rVV10's energy from the gas was off by 0.38 eV on average (70% of their mean size), and too low in 16. Against seven measured activation energies of eliminations from silanes, halodisilanes and germanes in the gas, r²SCAN+rVV10 with zero-point terms was off by 0.18 eV on average (8%), and missed our mark on the changes between like reactions (0.28 eV off, or about 100% of their mean size). On those molecules ωB97M-V (7%) and CCSD(T) (5%) met our marks. The highest step of one atom's removal didn't predict the measured activation energies of eight whole etches of Si and SiO₂, and missed our mark. Three of those, all by halogens or their atoms, had a stage for which no path to a stable product was found, and the other five were off by 0.8 eV on average (about 80%). These checks, and any counts of repeated searches, are from calculations in our DFT code, another code. The quickest 26 of 28 steps that were searched afresh in both codes had the same sort of outcome, though in one a search found only a part of the path. Their r²SCAN+rVV10 barriers and other energies differed by a mean 0.018 eV (under 2%), and by at most 0.05 eV but for two reaction energies (0.13 and 0.28 eV), whose searches probably found different products. The other 2 weren't compared. RPBE has no dispersion term, so can put a state that dispersion binds, as it does a large adsorbed molecule, far too high. The methods' agreement is therefore also counted without it. A value “on a cluster” is a hybrid's on the slab, corrected to the named method on a cluster that is cut from it, and so isn't independent of that hybrid's."], "members": [{"member": "0, (*O)₃SiCl, bond to *O (a back bond)", "note": "Its own record lists a doubt.", "r²SCAN+rVV10": 2.93, "CCSD(T) on a cluster": 3.53, "HSE06-D3(BJ)": 3.15, "rev-vdW-DF2": 2.73, "RPBE": 3.17, "ωB97M-V on a cluster": 3.44}, {"member": "1, (*O)₂SiCl₂, bond to *O (a back bond)", "note": "Its own record lists a doubt.", "r²SCAN+rVV10": 2.87, "CCSD(T) on a cluster": 3.44, "HSE06-D3(BJ)": 3.08, "rev-vdW-DF2": 2.62, "RPBE": 2.82, "ωB97M-V on a cluster": 3.42}, {"member": "2, (*O)SiCl₃, bond to *O (a back bond)", "note": "Its own record lists a doubt.", "r²SCAN+rVV10": 2.78, "CCSD(T) on a cluster": 3.4, "HSE06-D3(BJ)": 3.03, "rev-vdW-DF2": 2.48, "RPBE": 2.81, "ωB97M-V on a cluster": 3.39}], "agreement": {"margin": 0.03, "all methods but CCSD(T) on a cluster and RPBE and ωB97M-V on a cluster": {"on_each_member's_sign": {"agree": 3, "disagree": 0}, "on_each_pair's_order": {"agree": 3, "disagree": 0}}, "all methods": {"on_each_member's_sign": {"agree": 3, "disagree": 0}, "on_each_pair's_order": {"agree": 1, "disagree": 0, "too_close_to_tell": 2}}, "HSE06-D3(BJ) against r²SCAN+rVV10": {"on_each_member's_sign": {"agree": 3, "disagree": 0}, "on_each_pair's_order": {"agree": 3, "disagree": 0}, "mean_difference": 0.227, "mean_absolute_difference_as_percent_of_the_mean_size": 7.9, "mean_absolute_difference_in_changes_between_members_as_percent_of_their_mean_size": 26.7}, "rev-vdW-DF2 against r²SCAN+rVV10": {"on_each_member's_sign": {"agree": 3, "disagree": 0}, "on_each_pair's_order": {"agree": 3, "disagree": 0}, "mean_difference": -0.25, "mean_absolute_difference_as_percent_of_the_mean_size": 8.7, "mean_absolute_difference_in_changes_between_members_as_percent_of_their_mean_size": 66.7}, "CCSD(T) on a cluster against r²SCAN+rVV10": {"on_each_member's_sign": {"agree": 3, "disagree": 0}, "on_each_pair's_order": {"agree": 3, "disagree": 0}, "mean_difference": 0.597, "mean_absolute_difference_as_percent_of_the_mean_size": 20.9, "mean_absolute_difference_in_changes_between_members_as_percent_of_their_mean_size": 33.3}, "RPBE against r²SCAN+rVV10": {"on_each_member's_sign": {"agree": 3, "disagree": 0}, "on_each_pair's_order": {"agree": 2, "disagree": 0, "too_close_to_tell": 1}, "mean_difference": 0.0733, "mean_absolute_difference_as_percent_of_the_mean_size": 3.7, "mean_absolute_difference_in_changes_between_members_as_percent_of_their_mean_size": 193.3}, "ωB97M-V on a cluster against r²SCAN+rVV10": {"on_each_member's_sign": {"agree": 3, "disagree": 0}, "on_each_pair's_order": {"agree": 1, "disagree": 0, "too_close_to_tell": 2}, "mean_difference": 0.557, "mean_absolute_difference_as_percent_of_the_mean_size": 19.5, "mean_absolute_difference_in_changes_between_members_as_percent_of_their_mean_size": 66.7}}}, {"quantity": "the saddle's energy from the gas, in eV", "methods_and_checks": ["Plane-wave PAW DFT on slabs in VASP 6.6.1, with no zero-point terms. A learned potential proposed the structures, r²SCAN+rVV10 converged them, and any other method is a single point on those. Where 17 saddles from the same search were set against experiments, mostly for small molecules on silicon and metals, r²SCAN+rVV10's energy from the gas was off by 0.38 eV on average (70% of their mean size), and too low in 16. Against seven measured activation energies of eliminations from silanes, halodisilanes and germanes in the gas, r²SCAN+rVV10 with zero-point terms was off by 0.18 eV on average (8%), and missed our mark on the changes between like reactions (0.28 eV off, or about 100% of their mean size). On those molecules ωB97M-V (7%) and CCSD(T) (5%) met our marks. The highest step of one atom's removal didn't predict the measured activation energies of eight whole etches of Si and SiO₂, and missed our mark. Three of those, all by halogens or their atoms, had a stage for which no path to a stable product was found, and the other five were off by 0.8 eV on average (about 80%). These checks, and any counts of repeated searches, are from calculations in our DFT code, another code. The quickest 26 of 28 steps that were searched afresh in both codes had the same sort of outcome, though in one a search found only a part of the path. Their r²SCAN+rVV10 barriers and other energies differed by a mean 0.018 eV (under 2%), and by at most 0.05 eV but for two reaction energies (0.13 and 0.28 eV), whose searches probably found different products. The other 2 weren't compared. RPBE has no dispersion term, so can put a state that dispersion binds, as it does a large adsorbed molecule, far too high. The methods' agreement is therefore also counted without it. A value “on a cluster” is a hybrid's on the slab, corrected to the named method on a cluster that is cut from it, and so isn't independent of that hybrid's."], "members": [{"member": "0, (*O)₃SiCl, bond to *O (a back bond)", "note": "Its own record lists a doubt.", "r²SCAN+rVV10": 2.54, "CCSD(T) on a cluster": 3.18, "HSE06-D3(BJ)": 2.79, "rev-vdW-DF2": 2.37, "RPBE": 3.17, "ωB97M-V on a cluster": 3.09}, {"member": "1, (*O)₂SiCl₂, bond to *O (a back bond)", "note": "Its own record lists a doubt.", "r²SCAN+rVV10": 2.48, "CCSD(T) on a cluster": 3.09, "HSE06-D3(BJ)": 2.73, "rev-vdW-DF2": 2.27, "RPBE": 2.82, "ωB97M-V on a cluster": 3.08}, {"member": "2, (*O)SiCl₃, bond to *O (a back bond)", "note": "Its own record lists a doubt.", "r²SCAN+rVV10": 2.47, "CCSD(T) on a cluster": 3.12, "HSE06-D3(BJ)": 2.74, "rev-vdW-DF2": 2.2, "RPBE": 2.81, "ωB97M-V on a cluster": 3.11}], "agreement": {"margin": 0.03, "all methods but CCSD(T) on a cluster and RPBE and ωB97M-V on a cluster": {"on_each_member's_sign": {"agree": 3, "disagree": 0}, "on_each_pair's_order": {"agree": 2, "disagree": 0, "too_close_to_tell": 1}}, "all methods": {"on_each_member's_sign": {"agree": 3, "disagree": 0}, "on_each_pair's_order": {"agree": 0, "disagree": 0, "too_close_to_tell": 3}}, "HSE06-D3(BJ) against r²SCAN+rVV10": {"on_each_member's_sign": {"agree": 3, "disagree": 0}, "on_each_pair's_order": {"agree": 2, "disagree": 0, "too_close_to_tell": 1}, "mean_difference": 0.257, "mean_absolute_difference_as_percent_of_the_mean_size": 10.3, "mean_absolute_difference_in_changes_between_members_as_percent_of_their_mean_size": 28.6}, "rev-vdW-DF2 against r²SCAN+rVV10": {"on_each_member's_sign": {"agree": 3, "disagree": 0}, "on_each_pair's_order": {"agree": 2, "disagree": 0, "too_close_to_tell": 1}, "mean_difference": -0.217, "mean_absolute_difference_as_percent_of_the_mean_size": 8.7, "mean_absolute_difference_in_changes_between_members_as_percent_of_their_mean_size": 142.9}, "CCSD(T) on a cluster against r²SCAN+rVV10": {"on_each_member's_sign": {"agree": 3, "disagree": 0}, "on_each_pair's_order": {"agree": 2, "disagree": 0, "too_close_to_tell": 1}, "mean_difference": 0.633, "mean_absolute_difference_as_percent_of_the_mean_size": 25.4, "mean_absolute_difference_in_changes_between_members_as_percent_of_their_mean_size": 57.1}, "RPBE against r²SCAN+rVV10": {"on_each_member's_sign": {"agree": 3, "disagree": 0}, "on_each_pair's_order": {"agree": 2, "disagree": 0, "too_close_to_tell": 1}, "mean_difference": 0.437, "mean_absolute_difference_as_percent_of_the_mean_size": 17.5, "mean_absolute_difference_in_changes_between_members_as_percent_of_their_mean_size": 414.3}, "ωB97M-V on a cluster against r²SCAN+rVV10": {"on_each_member's_sign": {"agree": 3, "disagree": 0}, "on_each_pair's_order": {"agree": 0, "disagree": 0, "too_close_to_tell": 3}, "mean_difference": 0.597, "mean_absolute_difference_as_percent_of_the_mean_size": 23.9, "mean_absolute_difference_in_changes_between_members_as_percent_of_their_mean_size": 128.6}}}, {"quantity": "the adsorption energy, in eV", "methods_and_checks": ["Plane-wave PAW DFT on slabs in VASP 6.6.1, with no zero-point terms. A learned potential proposed the structures, r²SCAN+rVV10 converged them, and any other method is a single point on those. Where 17 saddles from the same search were set against experiments, mostly for small molecules on silicon and metals, r²SCAN+rVV10's energy from the gas was off by 0.38 eV on average (70% of their mean size), and too low in 16. Against seven measured activation energies of eliminations from silanes, halodisilanes and germanes in the gas, r²SCAN+rVV10 with zero-point terms was off by 0.18 eV on average (8%), and missed our mark on the changes between like reactions (0.28 eV off, or about 100% of their mean size). On those molecules ωB97M-V (7%) and CCSD(T) (5%) met our marks. The highest step of one atom's removal didn't predict the measured activation energies of eight whole etches of Si and SiO₂, and missed our mark. Three of those, all by halogens or their atoms, had a stage for which no path to a stable product was found, and the other five were off by 0.8 eV on average (about 80%). These checks, and any counts of repeated searches, are from calculations in our DFT code, another code. The quickest 26 of 28 steps that were searched afresh in both codes had the same sort of outcome, though in one a search found only a part of the path. Their r²SCAN+rVV10 barriers and other energies differed by a mean 0.018 eV (under 2%), and by at most 0.05 eV but for two reaction energies (0.13 and 0.28 eV), whose searches probably found different products. The other 2 weren't compared. RPBE has no dispersion term, so can put a state that dispersion binds, as it does a large adsorbed molecule, far too high. The methods' agreement is therefore also counted without it. A value “on a cluster” is a hybrid's on the slab, corrected to the named method on a cluster that is cut from it, and so isn't independent of that hybrid's."], "members": [{"member": "0, (*O)₃SiCl, bond to *O (a back bond)", "note": "Its own record lists a doubt.", "r²SCAN+rVV10": -0.39, "CCSD(T) on a cluster": -0.35, "HSE06-D3(BJ)": -0.36, "rev-vdW-DF2": -0.36, "RPBE": 0.1, "ωB97M-V on a cluster": -0.35}, {"member": "1, (*O)₂SiCl₂, bond to *O (a back bond)", "note": "Its own record lists a doubt.", "r²SCAN+rVV10": -0.39, "CCSD(T) on a cluster": -0.35, "HSE06-D3(BJ)": -0.35, "rev-vdW-DF2": -0.36, "RPBE": 0.11, "ωB97M-V on a cluster": -0.34}, {"member": "2, (*O)SiCl₃, bond to *O (a back bond)", "note": "Its own record lists a doubt.", "r²SCAN+rVV10": -0.31, "CCSD(T) on a cluster": -0.28, "HSE06-D3(BJ)": -0.29, "rev-vdW-DF2": -0.28, "RPBE": 0.17, "ωB97M-V on a cluster": -0.28}], "agreement": {"margin": 0.03, "all methods but CCSD(T) on a cluster and RPBE and ωB97M-V on a cluster": {"on_each_member's_sign": {"agree": 3, "disagree": 0}, "on_each_pair's_order": {"agree": 2, "disagree": 0, "too_close_to_tell": 1}}, "all methods": {"on_each_member's_sign": {"agree": 0, "disagree": 3}, "on_each_pair's_order": {"agree": 2, "disagree": 0, "too_close_to_tell": 1}}, "HSE06-D3(BJ) against r²SCAN+rVV10": {"on_each_member's_sign": {"agree": 3, "disagree": 0}, "on_each_pair's_order": {"agree": 2, "disagree": 0, "too_close_to_tell": 1}, "mean_difference": 0.03, "mean_absolute_difference_as_percent_of_the_mean_size": 8.3, "mean_absolute_difference_in_changes_between_members_as_percent_of_their_mean_size": 25.0}, "rev-vdW-DF2 against r²SCAN+rVV10": {"on_each_member's_sign": {"agree": 3, "disagree": 0}, "on_each_pair's_order": {"agree": 2, "disagree": 0, "too_close_to_tell": 1}, "mean_difference": 0.03, "mean_absolute_difference_as_percent_of_the_mean_size": 8.3, "mean_absolute_difference_in_changes_between_members_as_percent_of_their_mean_size": 0.0}, "CCSD(T) on a cluster against r²SCAN+rVV10": {"on_each_member's_sign": {"agree": 3, "disagree": 0}, "on_each_pair's_order": {"agree": 2, "disagree": 0, "too_close_to_tell": 1}, "mean_difference": 0.0367, "mean_absolute_difference_as_percent_of_the_mean_size": 10.1, "mean_absolute_difference_in_changes_between_members_as_percent_of_their_mean_size": 12.5}, "RPBE against r²SCAN+rVV10": {"on_each_member's_sign": {"agree": 0, "disagree": 3}, "on_each_pair's_order": {"agree": 2, "disagree": 0, "too_close_to_tell": 1}, "mean_difference": 0.49, "mean_absolute_difference_as_percent_of_the_mean_size": 134.9, "mean_absolute_difference_in_changes_between_members_as_percent_of_their_mean_size": 25.0}, "ωB97M-V on a cluster against r²SCAN+rVV10": {"on_each_member's_sign": {"agree": 3, "disagree": 0}, "on_each_pair's_order": {"agree": 2, "disagree": 0, "too_close_to_tell": 1}, "mean_difference": 0.04, "mean_absolute_difference_as_percent_of_the_mean_size": 11.0, "mean_absolute_difference_in_changes_between_members_as_percent_of_their_mean_size": 25.0}}}, {"quantity": "the reaction energy, in eV", "methods_and_checks": ["Plane-wave PAW DFT on slabs in VASP 6.6.1, with no zero-point terms. A learned potential proposed the structures, r²SCAN+rVV10 converged them, and any other method is a single point on those. Where 17 saddles from the same search were set against experiments, mostly for small molecules on silicon and metals, r²SCAN+rVV10's energy from the gas was off by 0.38 eV on average (70% of their mean size), and too low in 16. Against seven measured activation energies of eliminations from silanes, halodisilanes and germanes in the gas, r²SCAN+rVV10 with zero-point terms was off by 0.18 eV on average (8%), and missed our mark on the changes between like reactions (0.28 eV off, or about 100% of their mean size). On those molecules ωB97M-V (7%) and CCSD(T) (5%) met our marks. The highest step of one atom's removal didn't predict the measured activation energies of eight whole etches of Si and SiO₂, and missed our mark. Three of those, all by halogens or their atoms, had a stage for which no path to a stable product was found, and the other five were off by 0.8 eV on average (about 80%). These checks, and any counts of repeated searches, are from calculations in our DFT code, another code. The quickest 26 of 28 steps that were searched afresh in both codes had the same sort of outcome, though in one a search found only a part of the path. Their r²SCAN+rVV10 barriers and other energies differed by a mean 0.018 eV (under 2%), and by at most 0.05 eV but for two reaction energies (0.13 and 0.28 eV), whose searches probably found different products. The other 2 weren't compared. RPBE has no dispersion term, so can put a state that dispersion binds, as it does a large adsorbed molecule, far too high. The methods' agreement is therefore also counted without it. A value “on a cluster” is a hybrid's on the slab, corrected to the named method on a cluster that is cut from it, and so isn't independent of that hybrid's."], "members": [{"member": "0, (*O)₃SiCl, bond to *O (a back bond)", "note": "Its own record lists a doubt. It's to the lowest product found. The path's own is +1.98 eV in r²SCAN+rVV10.", "r²SCAN+rVV10": 1.89, "HSE06-D3(BJ)": 2.02, "rev-vdW-DF2": 1.9, "RPBE": 2.85}, {"member": "1, (*O)₂SiCl₂, bond to *O (a back bond)", "note": "Its own record lists a doubt.", "r²SCAN+rVV10": 1.21, "CCSD(T) on a cluster": 1.35, "HSE06-D3(BJ)": 1.28, "rev-vdW-DF2": 1.18, "RPBE": 1.77, "ωB97M-V on a cluster": 1.29}, {"member": "2, (*O)SiCl₃, bond to *O (a back bond)", "note": "Its own record lists a doubt.", "r²SCAN+rVV10": 1.46, "CCSD(T) on a cluster": 1.63, "HSE06-D3(BJ)": 1.56, "rev-vdW-DF2": 1.36, "RPBE": 0.83, "ωB97M-V on a cluster": 1.59}], "agreement": {"margin": 0.03, "all methods but RPBE and CCSD(T) on a cluster and ωB97M-V on a cluster": {"on_each_member's_sign": {"agree": 3, "disagree": 0}, "on_each_pair's_order": {"agree": 3, "disagree": 0}}, "all methods": {"on_each_member's_sign": {"agree": 3, "disagree": 0}, "on_each_pair's_order": {"agree": 2, "disagree": 1}}, "HSE06-D3(BJ) against r²SCAN+rVV10": {"on_each_member's_sign": {"agree": 3, "disagree": 0}, "on_each_pair's_order": {"agree": 3, "disagree": 0}, "mean_difference": 0.1, "mean_absolute_difference_as_percent_of_the_mean_size": 6.6, "mean_absolute_difference_in_changes_between_members_as_percent_of_their_mean_size": 8.8}, "rev-vdW-DF2 against r²SCAN+rVV10": {"on_each_member's_sign": {"agree": 3, "disagree": 0}, "on_each_pair's_order": {"agree": 3, "disagree": 0}, "mean_difference": -0.04, "mean_absolute_difference_as_percent_of_the_mean_size": 3.1, "mean_absolute_difference_in_changes_between_members_as_percent_of_their_mean_size": 16.2}, "RPBE against r²SCAN+rVV10": {"on_each_member's_sign": {"agree": 3, "disagree": 0}, "on_each_pair's_order": {"agree": 2, "disagree": 1}, "mean_difference": 0.297, "mean_absolute_difference_as_percent_of_the_mean_size": 47.1, "mean_absolute_difference_in_changes_between_members_as_percent_of_their_mean_size": 233.8}, "CCSD(T) on a cluster against r²SCAN+rVV10": {"on_each_member's_sign": {"agree": 2, "disagree": 0}, "on_each_pair's_order": {"agree": 1, "disagree": 0}, "mean_difference": 0.155, "mean_absolute_difference_as_percent_of_the_mean_size": 11.6, "mean_absolute_difference_in_changes_between_members_as_percent_of_their_mean_size": 12.0}, "ωB97M-V on a cluster against r²SCAN+rVV10": {"on_each_member's_sign": {"agree": 2, "disagree": 0}, "on_each_pair's_order": {"agree": 1, "disagree": 0}, "mean_difference": 0.105, "mean_absolute_difference_as_percent_of_the_mean_size": 7.9, "mean_absolute_difference_in_changes_between_members_as_percent_of_their_mean_size": 20.0}}}]}